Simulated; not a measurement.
{"formula": "PrOI", "space_group": "P4/nmm", "property": "Seebeck coefficient against doping and temperature", "of": {"carriers": "holes"}, "method": {"name": "Boltzmann equation at a constant relaxation time, on HSE06's bands without spin–orbit coupling, as our own script fitted them to its levels and r²SCAN's", "program": "Our DFT code and BoltzTraP2 26.3.1", "known_error": "In our only tests with gaps over 1 eV in r²SCAN, on three oxides and TiCoSb, whose gaps reach 2.2 eV, it fell short of all 14 measured coefficients, typically by a third. Those tests were with spin–orbit coupling. Our checks add no k-points between the lines that a note describes, so a value can occasionally be off by several times what they show, above all where many bands cross near an edge, as in a supercell."}, "notes": ["Each mass is that of one parabolic band with as many holes and the same conductivity or Seebeck coefficient.", "The values without an axis are for grains of all orientations side by side.", "While one sign of carrier conducts, the coefficient depends on how the relaxation time changes with energy, and not on its length. The second set of values has scattering in proportion to the density of states, which in doped crystals missed measurements by more, nearly always falling short, and sometimes had the wrong sign.", "Doping only moves the Fermi level in the static crystal's bands, which is crude at 10²¹ per cm³. Phonon drag and polarons are left out, and whether the crystal can be so doped or so heated isn't calculated.", "The remaining notes are on the crystal's structure and ground state.", "Pr is calculated as trivalent, with its 4f electrons held in the core, so their moment and levels are left out. Its PAW file is pslibrary's, regenerated with an added f projector that was set by agreement with VASP.", "Pr's filled 4f level can really lie above the anions' bands, and narrow the gap greatly.", "The gap in r²SCAN+rVV10 is usually too narrow, unless a real 4f level lies inside it.", "With spin–orbit coupling a gap in r²SCAN+rVV10 is usually too narrow, so it needn't be nearer the real one than the gap without.", "The ground state's values with spin–orbit coupling are our DFT code's without it, plus the changes that VASP finds in r²SCAN, since our DFT code can't add it with our PAW files that hold 4f electrons in the core."], "caution": "Some of these results are doubtful; see the notes after them.", "values": {"net_doping_per_cm3": [1e+18, 1e+19, 1e+20, 1e+21], "seebeck_coefficient_microvolt_per_K": {"300 K": [641, 442, 248, 90], "600 K": [733, 535, 338, 158], "900 K": [787, 589, 392, 203]}, "seebeck_coefficient_with_scattering_by_density_of_states_microvolt_per_K": {"300 K": [603, 404, 209, 51], "600 K": [682, 484, 287, 109], "900 K": [735, 536, 339, 153]}, "seebeck_coefficient_by_axis_microvolt_per_K": {"a": {"300 K": [638, 440, 245, 89], "600 K": [734, 535, 339, 162], "900 K": [792, 593, 396, 208]}, "c": {"300 K": [653, 454, 260, 94], "600 K": [731, 532, 335, 144], "900 K": [770, 571, 373, 178]}}, "conductivity_over_relaxation_time_1e18_per_ohm_m_s": {"300 K": [0.032, 0.32, 3.1, 25], "600 K": [0.026, 0.26, 2.6, 23], "900 K": [0.022, 0.22, 2.2, 21]}, "conductivity_over_relaxation_time_by_axis_1e18_per_ohm_m_s": {"a": {"300 K": [0.039, 0.38, 3.7, 30], "600 K": [0.031, 0.31, 3.1, 28], "900 K": [0.027, 0.27, 2.7, 25]}, "c": {"300 K": [0.018, 0.18, 1.7, 16], "600 K": [0.015, 0.15, 1.5, 14], "900 K": [0.013, 0.13, 1.2, 11]}}, "fermi_level_below_the_valence_band_top_eV": {"300 K": [-0.14, -0.08, -0.01, 0.09], "600 K": [-0.33, -0.21, -0.08, 0.06], "900 K": [-0.54, -0.36, -0.18, 0.02]}, "conductivity_mass_in_electron_masses": {"300 K": [0.89, 0.89, 0.92, 1.1], "600 K": [1.1, 1.1, 1.1, 1.2], "900 K": [1.3, 1.3, 1.3, 1.4]}, "seebeck_mass_in_electron_masses": {"300 K": [3.1, 3.1, 3.1, 3.2], "600 K": [3.2, 3.2, 3.2, 3.3], "900 K": [3.2, 3.2, 3.2, 3.3]}, "highest_power_factor_over_relaxation_time_1e10_W_per_m_K2_s": {"300 K": 23, "600 K": 57, "900 K": 85}, "doping_at_that_power_factor_per_cm3": {"300 K": 3e+20, "600 K": 1e+21, "900 K": 1e+21}, "seebeck_coefficient_at_that_power_factor_microvolt_per_K": {"300 K": 153, "600 K": 158, "900 K": 203}, "gap_of_these_bands_eV": 4.68}, "structure": {"origin_choice": 2, "cell": {"a": 4.107, "c": 9.202}, "sites": [["Pr", "2c", 0.25, 0.25, 0.1282], ["O", "2a", 0.75, 0.25, 0], ["I", "2c", 0.25, 0.25, 0.668]], "relaxed_in": "r²SCAN+rVV10", "starting_structure": "a measured one from the Crystallography Open Database"}, "ground_state": {"method": "r²SCAN+rVV10", "program": "our DFT code", "energy_above_hull_meV_per_atom": 0, "magnetic_order_without_4f_moments": "none"}, "notes_on_the_results": {"notes": ["The bands are r²SCAN's, corrected by a fit to HSE06's own levels at 58 k-points. Near the edges the fit misses a point that is left out of it by about 3 meV, on average.", "The bands have a gap of 4.68 eV, against a gap of 4.07 eV in r²SCAN. The 4f electrons of Pr are held in the core. That leaves out their moments, which would scatter the carriers, and their levels, which may lie in the gap and trap them.", "Within 0.3 eV of their top, the valence bands have maxima at Γ (one valley, shared by 2 bands), at Γ (one valley, 0.07 eV lower) and at R (2 valleys, 0.23 eV lower). Valleys with a barrier of under 15 meV between them count as one. Where two bands cross, the interpolation can make the crossing look like a valley.", "These bands leave out spin–orbit coupling, which our DFT code can't give with the PAW files that we made to hold 4f in the core. It would change the coefficient wherever it splits or moves a band's edge, and may well split the holes', which several bands share. In VASP's r²SCAN, the bands have a gap of 3.70 eV with it, and a gap of 4.07 eV without.", "The sums count the calculated bands' states within 1.2 eV of the band edges, with BoltzTraP2's limit on the Fermi function's argument (fd._FD_XMAX) set to 60. For the second set, our script finds the mean squared velocity at each energy in bins of 0.005 meV, on up to eight randomly shifted k-meshes.", "BoltzTraP2 interpolated the bands from 1,404 k-points that symmetry leaves distinct, and misses further points near the edges by about 1 meV. The crystal's lattice planes lie up to 9.2 Å apart, so each k-point near a band edge was put on a line of 16 across the zone, at right angles to those planes. As a check, the sums were repeated with lines of half as many, and with a Fourier series that is smoother from one line to the next, each time with other random shifts. That changes the given tables of Seebeck coefficients and conductivities by 1% or less, with a coefficient's size taken as at least 86 μV/K and at most 500.", "The highest power factor is sought among the dopings of 10¹⁷ to 10²¹ per cm³ that give the coefficient the carriers' own sign, and leave the Fermi level within 0.5 eV of the gap. At 600 and 900 K it is still rising at one of those limits.", "The remaining notes are on the crystal's structure and ground state.", "The ground state's band edges weren't searched for again with spin–orbit coupling, so its gap with that may be too wide."]}, "run_times": {"this_property": ["Our DFT code, r²SCAN single point, 2 runs (6 atoms): 6 s (64 k-points) and 10 s (256 k-points) on 4 vCPUs (AMD EPYC).", "Our DFT code, r²SCAN single point with band energies, 9 runs (6 atoms, 64 k-points): from 7 s (bands at 7 k-points) to 19 s (bands at 148 k-points) on 4 vCPUs (AMD EPYC), summing to 94 s.", "Gaussian-process model of a hybrid's correction to the bands, 3 runs: 1 to 2 s each on 4 vCPUs, summing to 5 s.", "Our DFT code, HSE06 single point with band energies, 2 runs (6 atoms, 36 k-points, light settings): 85 s (bands at 20 k-points) and 2.6 min (bands at 28 k-points) on 16 vCPUs (AMD EPYC).", "Our DFT code, r²SCAN single point with band energies, 5 runs (6 atoms, 64 k-points): from 9 s (bands at 211 k-points) to 16 s (bands at 212 k-points) on 16 vCPUs (Intel Xeon), summing to 59 s.", "BoltzTraP2, band interpolation and Boltzmann transport, 3 runs (6 atoms, 9 bands): from 17 s (733 irreducible k-points) to 36 s (1,404 irreducible k-points) on 4 vCPUs (AMD EPYC), summing to 79 s.", "BoltzTraP2, band interpolation and search for valleys (6 atoms, 9 bands, 354 irreducible k-points): 4 s on 4 vCPUs (AMD EPYC).", "Together these used 93 vCPU-minutes."]}}